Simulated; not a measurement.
{"formula": "AsSe2", "space_group": "C2/m", "property": "refractive index and optical absorption", "method": {"name": "r²SCAN+rVV10 by independent particles, moved to HSE06's gap, without excitons, local fields, phonons or spin–orbit coupling", "program": "dft", "known_error": "In our tests on 54 crystals with direct gaps over 1.2 eV, it missed the refractive index measured below the gap by 3% on average, while Abbe numbers were about a quarter too high, and absorption near the edge was often only half the measured."}, "notes": ["Local fields would lower the index and the absorption most for light polarised perpendicular to its layers. In our tests on four layered semiconductors, that index less the one within the layers was 0.2 to 0.6 too high, so a large birefringence may be half the real one, and a small one many times too small or of the wrong sign.", "The onsets share the error of HSE06's gap. In our tests on 150 semiconductors to which it gave 1 to 4 eV, HSE06 missed the measured gap by 0.3 eV on average, and was up to about 1 eV too narrow in ionic ones.", "Coordinates of k are in the reciprocal axes of the conventional cell."], "caution": "The crystal's structure or ground state is in some doubt; see the notes after the results.", "structure": {"cell": {"a": 15.691, "b": 3.849, "c": 12.05, "beta": 124.97}, "sites": [["As", "4i", 0.1293, 0, 0.4377], ["As", "4i", 0.1836, 0, 0.0597], ["Se", "4i", 0.1675, 0, 0.8498], ["Se", "4i", 0.2973, 0, 0.6496], ["Se", "4i", 0.4084, 0, 0.4375], ["Se", "4i", 0.467, 0, 0.0671]], "relaxed_in": "r²SCAN+rVV10", "starting_structure": "a guess, made by putting other elements into another crystal's structure, and relaxing or resizing it with learned potentials"}, "values": {"refractive_index_at_long_wavelengths": 4.06, "electronic_permittivity": 16.5, "refractive_index_at_589_nm": 5.03, "refractive_index_at_589_nm_by_polarisation": {"perpendicular to the ab plane": 3.71, "along b": 5.45, "along a": 5.9}, "birefringence_at_long_wavelengths": 1.309, "birefringence_at_589_nm": 2.195, "abbe_number": null, "onset_of_direct_absorption_at_1_per_μm_eV": 1.16, "onset_above_band_gap_eV": 0.08, "onset_of_direct_absorption_at_10_per_μm_eV": 1.64, "direct_absorption_at_589_nm_per_μm": 37, "efficiency_of_an_ideal_solar_cell_0.5_μm_thick_by_direct_absorption_percent": 29.9}, "ground_state": {"method": "r²SCAN+rVV10", "program": "dft", "energy_above_hull_meV_per_atom": 37, "magnetic_order": "none"}, "notes_on_the_results": {"notes": ["Every transition is moved up by 0.36 eV, which makes the least direct gap 1.15 eV, as in HSE06. The band gap in HSE06 is 1.08 eV, and without phonons nothing is absorbed between the two.", "The transition across r²SCAN+rVV10's least direct gap, at a point near k = (0.92, 0.23, −0.48), is allowed: its Kane energy 2|p|²/m is 1.43 eV, as a mean over polarisations.", "Some polarisation reaches 1 per μm at 1.15 eV, and at 1.57 eV all of them do, a spread of 0.42 eV. The first polarisation lies along b and the last perpendicular to the ab plane, 90° apart.", "Up to 8 eV, the mean ε₂, smoothed, has peaks of 21 at 2.5 eV and 23 at 3.3 eV.", "Light of 589 nm lies above the direct gap, so the index there is the real part of a complex one, which we haven't tested and which can change fast with the wavelength. The mean index doesn't rise from 656 nm to 486, where it is 5.25 and 4.44, so it has no Abbe number.", "Sunlight (AM1.5G) offers 44.6 mA/cm² above the band gap of 1.08 eV, of which a film 500 nm thick on a mirror, with no reflection at its front, absorbs 41.3 by direct transitions. With only the radiative loss of a perfect absorber with that gap, a film's efficiency would be 29.9%.", "The remaining notes are on the crystal's structure and ground state.", "Another structure of this formula, one from Alexandria in space group C2, lies 22 meV per atom below the crystal.", "At its size, the gap in r²SCAN+rVV10 is typically 20 to 40% too narrow, by our tests, and can be under half the real one."]}, "run_times": {"this_property": ["HSE06 single point with band energies (12 atoms, 54 k-points, bands at 9 k-points): 52 s on 16 vCPUs (AMD EPYC).", "r²SCAN+rVV10 single point with independent-particle optics, 2 runs (12 atoms, 108 k-points): 14 s (1 k-point for the optics, 19 empty bands) and 5.7 min (55 empty bands) on 16 vCPUs (AMD EPYC).", "Together these used 1.8 vCPU-hours."]}}